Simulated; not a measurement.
{"material": "amorphous SiO₂/largely crystalline HfO₂ with an oxide layer of 75% Zr and 25% Pr", "family": "dipole layers between amorphous silica and largely crystalline hafnia", "design": {"dopant": "Pr", "codopant": "Zr", "share": 75}, "added_cations_1e14_per_cm2": {"Pr": 1.81, "Zr": 5.44}, "method": "Learned potentials made this structure. NEP89 quenched the two films, and PET-MAD relaxed them, and then, with every mass set to 25 u, melted the middle of the stack at 5000 K, held it at 3200 K for 4.5 ps, cooled it to 1400 K in 9 ps and then to 100 K, and relaxed it. r²SCAN in our DFT code at 500 eV (PAW, Γ point, dipole correction) then relaxed it for up to 12 steps, towards 0.12 eV/Å. Atoms tagged 0 stayed where the potentials put them, and those tagged 2 moved as one body. The undoped stacks' and crystalline oxides' values were calculated beforehand in our DFT code, with the same PAW files. A threshold shift is the vacuum step of a blank, which is the same stack with a layer of HfO₂, less this stack's. The learned potential is poor for open 4f shells, so it melted La in place of Pr, and only the DFT relaxation tells the two apart. There Pr is trivalent, with its 4f electrons held in the core, so their levels are left out of the gap.", "check_against_measurements": "This method missed its check: for six elements, differences between mean shifts were 0.32 V off, where 0.25 was allowed and predicting no change gives 0.44. That supports a large change's direction, and not its size. The other quantities are unchecked. No measured shift was compared for Pr. No measured shift was compared for Zr.", "limits": "There is no silicon channel, gate metal or fixed charge, and the layer was put at the interface by hand. The potentials have no explicit long-range electrostatics. PET-MAD's energies favour large dipoles more than r²SCAN's do, so it probably exaggerates differences between layers. The slab's free faces can set its gap. The melt's height is fixed by an assumed volume for each oxide, which the added thickness mostly repeats.", "note": "This is one small glass. Its step scatters from glass to glass by 0.6 to 1.2 V, depending on the layer, so only the mean of many is a prediction. A state's shares are as our DFT code divides it among the atoms, and another division would give other shares.", "caution": "Some of these results are doubtful; see the notes after them.", "zero_of_the_shifts": "The blank only adds HfO₂ to HfO₂, which should shift nothing, yet its vacuum step lies 0.26 ± 0.05 V from that of the stack with no layer, for an unknown cause. So the zero of these shifts is unsure by about that much, and those from the blank were mostly more negative than the measured ones.", "threshold_shift_of_all_cells_V": {"mean": -0.261, "standard_error": 0.068, "cells": 128, "mean_from_the_stack_with_no_layer": 0.004}, "r2SCAN": {"vacuum_step_hafnia_less_silica_eV": -0.905, "slab_gap_eV": 4.374, "highest_filled_state_shares": {"O": 0.95, "Si": 0.0, "Hf": 0.04, "Zr": 0.0, "Pr": 0.0}, "lowest_empty_state_shares": {"O": 0.43, "Si": 0.06, "Hf": 0.08, "Zr": 0.39, "Pr": 0.04}, "threshold_shift_V": -0.713, "largest_force_left_eV_per_angstrom": 0.115, "dopants": {"Pr": {"effective_coordination_number": 6.18, "oxygen_bond_angstrom": 2.464, "share_of_its_oxygens_on_Si": 0.33, "share_of_its_oxygens_on_Hf": 0.42}, "Zr": {"effective_coordination_number": 5.09, "oxygen_bond_angstrom": 2.057, "share_of_its_oxygens_on_Si": 0.3, "share_of_its_oxygens_on_Hf": 0.48}}, "Si_O_Si_bridges": 43, "oxygens_on_one_Si": 9, "O_O_bonds": 0}, "structure_from_the_learned_potentials": {"cell_angstrom": [10.5, 10.5, 29.0], "elements": "O O O O Si O Si O O O O O Si O O Si Si Si O Si Si O O O Si O Si O O Si O O O Si O O O O O Si Si O O Si O O O O O Si Si O O O O O O Si Si O Si O O O Si Si O O Si O O Si O O Hf Hf O O O O O O O O O Hf Hf O Hf O Hf Hf Hf Hf O O Hf O Hf O O O O O O O O Hf Hf O Hf Hf Hf O O O Hf O O O O O O Hf O Hf O O O O O O Hf Hf O O O Hf O O O O Hf Hf O O O Zr O O O Zr O O Pr O O O Pr Zr O Zr O Zr O Zr O", "tags": "10110000110111101011100100001110110111110001000101110100000011100101001011211212112221121211122221221211121222221122222121121111121221211112221211111111111111111111111", "positions_angstrom": [[4.016, 8.01, 10.484], [8.443, 6.073, 7.64], [9.439, 8.15, 14.425], [6.882, 1.661, 10.762], [9.724, 2.888, 8.122], [2.887, 0.908, 7.826], [4.263, 3.494, 6.794], [10.034, 6.24, 5.63], [0.576, 9.005, 10.074], [1.27, 1.909, 12.556], [4.219, 4.968, 6.127], [6.359, 7.526, 11.45], [3.346, 1.874, 9.077], [9.235, 1.297, 12.06], [1.079, 7.117, 11.956], [7.697, 0.242, 5.651], [1.968, 2.953, 11.552], [8.454, 5.959, 6.007], [0.21, 0.247, 18.332], [1.112, 5.867, 10.894], [6.473, 5.984, 10.842], [3.634, 6.554, 7.989], [2.22, 6.694, 5.824], [10.326, 6.35, 9.975], [1.938, 1.7, 6.74], [7.77, 4.581, 5.417], [6.352, 8.117, 5.911], [4.83, 7.526, 5.767], [7.869, 5.648, 10.097], [5.832, 0.451, 10.451], [6.235, 4.922, 12.006], [3.028, 2.708, 6.038], [8.892, 8.786, 8.776], [9.132, 5.681, 9.084], [8.655, 2.882, 6.934], [9.129, 1.976, 9.361], [5.239, 5.823, 9.797], [7.286, 6.971, 13.995], [2.133, 2.241, 10.081], [8.492, 1.647, 10.791], [7.491, 9.409, 8.294], [9.236, 10.458, 5.208], [0.541, 7.594, 7.725], [1.124, 0.535, 13.396], [6.641, 9.567, 5.179], [3.904, 3.24, 8.386], [10.012, 4.357, 8.756], [6.641, 9.902, 9.546], [6.643, 8.289, 7.494], [3.85, 6.622, 9.586], [8.243, 8.1, 13.299], [5.341, 10.057, 11.705], [7.672, 0.173, 7.285], [0.831, 9.696, 12.51], [0.144, 10.117, 7.492], [0.609, 8.67, 5.324], [5.844, 3.1, 6.623], [0.024, 8.908, 8.573], [0.727, 7.261, 6.125], [7.322, 1.73, 5.099], [0.23, 8.494, 11.628], [1.045, 4.332, 11.463], [2.535, 5.884, 10.138], [1.306, 0.767, 5.568], [0.179, 10.134, 5.862], [5.014, 8.445, 11.73], [0.671, 2.4, 7.54], [9.142, 8.138, 11.902], [3.73, 6.478, 6.391], [7.495, 7.1, 5.365], [4.546, 1.098, 9.792], [7.357, 3.101, 6.006], [5.606, 3.387, 14.519], [2.516, 1.905, 19.945], [7.632, 7.102, 23.473], [1.337, 3.697, 19.734], [0.023, 8.864, 20.238], [8.779, 1.852, 23.901], [5.395, 3.664, 18.163], [9.106, 3.603, 22.088], [5.354, 0.036, 18.347], [2.858, 0.148, 18.149], [3.529, 5.348, 23.898], [1.132, 3.599, 21.895], [1.092, 8.851, 23.853], [1.535, 0.135, 19.848], [9.291, 1.76, 18.772], [8.781, 8.85, 23.901], [6.661, 3.508, 19.784], [6.38, 3.604, 21.888], [4.11, 8.828, 18.427], [4.024, 1.88, 18.458], [1.44, 7.089, 19.742], [7.632, 3.602, 23.474], [3.535, 8.856, 23.897], [6.339, 8.853, 23.842], [4.971, 8.854, 22.368], [1.656, 7.755, 15.333], [10.223, 8.852, 22.379], [3.534, 1.852, 23.897], [8.161, 0.105, 18.322], [3.851, 3.602, 22.08], [8.379, 7.099, 17.629], [4.679, 1.784, 16.49], [2.598, 8.865, 19.894], [3.855, 7.103, 22.088], [4.876, 6.323, 15.773], [4.971, 1.854, 22.367], [7.634, 0.101, 23.474], [1.09, 1.854, 23.856], [10.222, 1.853, 22.38], [2.384, 3.601, 23.478], [6.69, 0.002, 19.786], [9.751, 9.282, 16.538], [9.104, 7.105, 22.083], [6.334, 5.353, 23.845], [2.384, 7.102, 23.478], [6.381, 7.101, 21.886], [1.133, 7.105, 21.894], [5.281, 5.335, 20.215], [3.854, 0.105, 22.081], [2.608, 5.357, 20.056], [7.596, 9.606, 13.468], [2.389, 0.102, 23.479], [2.849, 3.677, 18.192], [6.715, 7.006, 19.787], [10.369, 3.484, 18.293], [0.036, 1.871, 20.33], [5.242, 1.906, 20.159], [1.087, 5.356, 23.846], [7.776, 5.246, 19.554], [8.777, 5.355, 23.897], [4.968, 5.352, 22.37], [3.997, 5.336, 18.596], [6.338, 1.855, 23.841], [5.288, 8.767, 20.216], [0.103, 5.438, 20.151], [8.877, 4.939, 17.745], [7.798, 1.826, 20.175], [9.107, 0.102, 22.088], [1.133, 0.101, 21.898], [6.382, 0.101, 21.888], [9.351, 8.899, 18.534], [10.218, 5.355, 22.373], [10.086, 5.367, 16.224], [3.482, 3.218, 12.04], [6.912, 9.008, 15.935], [10.372, 7.253, 16.011], [0.429, 7.578, 18.035], [3.397, 5.703, 13.554], [7.809, 8.686, 19.89], [4.701, 4.333, 13.092], [3.923, 8.987, 16.251], [5.574, 7.124, 18.161], [5.197, 10.466, 14.994], [4.459, 8.35, 13.259], [2.508, 0.287, 14.247], [7.329, 1.296, 15.576], [1.602, 10.091, 16.24], [6.367, 2.986, 16.278], [10.468, 0.557, 14.591], [6.744, 6.976, 16.019], [7.877, 3.056, 17.959], [3.519, 7.282, 14.721], [7.317, 4.949, 16.408], [8.566, 10.229, 15.136], [2.988, 7.026, 18.208]]}, "structure_after_r2SCAN": {"cell_angstrom": [10.5, 10.5, 29.0], "elements": "O O O O Si O Si O O O O O Si O O Si Si Si O Si Si O O O Si O Si O O Si O O O Si O O O O O Si Si O O Si O O O O O Si Si O O O O O O Si Si O Si O O O Si Si O O Si O O Si O O Hf Hf O O O O O O O O O Hf Hf O Hf O Hf Hf Hf Hf O O Hf O Hf O O O O O O O O Hf Hf O Hf Hf Hf O O O Hf O O O O O O Hf O Hf O O O O O O Hf Hf O O O Hf O O O O Hf Hf O O O Zr O O O Zr O O Pr O O O Pr Zr O Zr O Zr O Zr O", "tags": "10110000110111101011100100001110110111110001000101110100000011100101001011211212112221121211122221221211121222221122222121121111121221211112221211111111111111111111111", "positions_angstrom": [[4.091, 7.984, 10.492], [8.443, 6.073, 7.64], [9.793, 8.039, 14.345], [6.931, 1.631, 10.83], [9.724, 2.888, 8.122], [2.887, 0.908, 7.826], [4.263, 3.494, 6.794], [10.034, 6.24, 5.63], [0.686, 9.04, 10.016], [1.402, 1.972, 12.563], [4.219, 4.968, 6.127], [6.501, 7.565, 11.301], [3.358, 1.87, 9.08], [9.381, 1.181, 11.974], [1.212, 7.148, 11.901], [7.697, 0.242, 5.651], [2.045, 3.002, 11.519], [8.454, 5.959, 6.007], [1.0, 0.163, 18.119], [1.18, 5.883, 10.866], [6.544, 6.006, 10.785], [3.634, 6.554, 7.989], [2.22, 6.694, 5.824], [10.394, 6.361, 9.945], [1.938, 1.7, 6.74], [7.77, 4.581, 5.417], [6.352, 8.117, 5.911], [4.83, 7.526, 5.767], [7.944, 5.614, 10.099], [5.855, 0.458, 10.471], [6.266, 5.003, 11.986], [3.028, 2.708, 6.038], [8.895, 8.796, 8.799], [9.179, 5.694, 9.073], [8.655, 2.882, 6.934], [9.109, 1.98, 9.34], [5.326, 5.827, 9.723], [7.536, 7.013, 13.877], [2.138, 2.253, 10.06], [8.549, 1.608, 10.79], [7.491, 9.409, 8.294], [9.236, 10.458, 5.208], [0.541, 7.594, 7.725], [1.469, 0.56, 13.34], [6.641, 9.567, 5.179], [3.904, 3.24, 8.386], [10.012, 4.357, 8.756], [6.627, 9.926, 9.523], [6.643, 8.289, 7.494], [3.916, 6.605, 9.575], [8.539, 8.139, 13.277], [5.427, 10.031, 11.736], [7.672, 0.173, 7.285], [1.111, 9.746, 12.428], [0.144, 10.117, 7.492], [0.609, 8.67, 5.324], [5.844, 3.1, 6.623], [0.024, 8.908, 8.573], [0.727, 7.261, 6.125], [7.322, 1.73, 5.099], [0.43, 8.564, 11.584], [1.098, 4.36, 11.457], [2.616, 5.852, 10.133], [1.306, 0.767, 5.568], [0.179, 10.134, 5.862], [5.146, 8.397, 11.696], [0.671, 2.4, 7.54], [9.34, 8.24, 11.845], [3.73, 6.478, 6.391], [7.495, 7.1, 5.365], [4.556, 1.107, 9.832], [7.357, 3.101, 6.006], [6.124, 3.136, 14.226], [3.36, 1.856, 19.735], [8.538, 7.039, 23.252], [2.178, 3.656, 19.5], [0.892, 8.828, 20.027], [9.686, 1.789, 23.68], [6.184, 3.576, 17.925], [10.012, 3.541, 21.867], [6.135, 0.003, 18.152], [3.635, 0.08, 17.934], [4.436, 5.286, 23.677], [2.038, 3.536, 21.674], [1.999, 8.789, 23.632], [2.359, 0.089, 19.628], [10.104, 1.706, 18.542], [9.687, 8.787, 23.68], [7.485, 3.442, 19.539], [7.286, 3.541, 21.667], [4.9, 8.798, 18.248], [4.819, 1.82, 18.252], [2.277, 7.003, 19.512], [8.538, 3.539, 23.253], [4.442, 8.793, 23.676], [7.245, 8.791, 23.621], [5.878, 8.791, 22.147], [2.255, 7.765, 15.23], [11.129, 8.79, 22.158], [4.441, 1.79, 23.676], [8.963, 0.038, 18.026], [4.757, 3.539, 21.859], [9.13, 6.945, 17.257], [5.336, 1.699, 16.272], [3.434, 8.805, 19.701], [4.762, 7.04, 21.867], [5.446, 6.014, 15.95], [5.877, 1.791, 22.146], [8.541, 0.038, 23.253], [1.997, 1.791, 23.635], [11.129, 1.79, 22.159], [3.291, 3.538, 23.257], [7.513, -0.055, 19.54], [10.544, 9.146, 16.386], [10.01, 7.042, 21.862], [7.241, 5.29, 23.624], [3.291, 7.039, 23.258], [7.288, 7.038, 21.665], [2.04, 7.042, 21.673], [6.128, 5.263, 19.953], [4.761, 0.042, 21.86], [3.465, 5.309, 19.752], [7.954, 9.652, 13.547], [3.296, 0.039, 23.258], [3.645, 3.62, 17.936], [7.544, 6.916, 19.594], [11.146, 3.443, 18.095], [0.887, 1.793, 20.09], [6.106, 1.845, 19.936], [1.993, 5.294, 23.625], [8.617, 5.177, 19.267], [9.683, 5.292, 23.676], [5.875, 5.289, 22.149], [4.834, 5.296, 18.245], [7.245, 1.792, 23.62], [6.148, 8.724, 20.002], [0.981, 5.355, 20.004], [9.619, 4.804, 17.414], [8.652, 1.761, 19.941], [10.014, 0.039, 21.867], [2.039, 0.038, 21.678], [7.289, 0.039, 21.667], [10.211, 8.828, 18.369], [11.125, 5.293, 22.152], [10.841, 5.227, 15.922], [3.582, 3.276, 11.924], [7.52, 8.903, 15.965], [10.958, 7.143, 15.786], [1.106, 7.356, 17.876], [3.717, 5.479, 13.863], [8.648, 8.599, 19.632], [4.902, 4.154, 13.088], [4.627, 8.904, 16.073], [6.385, 7.1, 17.993], [5.857, 10.392, 14.749], [4.752, 8.17, 13.246], [2.94, 0.362, 14.029], [7.908, 1.224, 15.435], [2.291, 10.024, 16.048], [7.002, 2.93, 15.99], [10.921, 0.509, 14.606], [7.353, 6.86, 15.962], [8.646, 2.953, 17.688], [4.11, 7.124, 14.874], [8.015, 4.841, 16.103], [9.1, 10.115, 15.251], [3.766, 7.009, 17.946]]}, "notes_on_the_results": {"known_limit": "Where our DFT code holds a lanthanide's 4f shell in the core, it uses pslibrary's PAW files with an added f projector. That projector was set by agreement with VASP, so a repeat in VASP isn't wholly independent. "}, "run_times": ["melt and quench of 2 cells with the learned potential PET-MAD, 64 runs (167 atoms): 2,138 to 7,939 s each on 4 vCPUs (AMD EPYC, Intel Xeon).", "r²SCAN relaxation in our DFT code, 128 runs (167 atoms): 136 to 1,283 s each on 16 vCPUs (AMD EPYC, Intel Xeon).", "HSE06 single point in our DFT code, 4 runs (167 atoms): 531 to 1,352 s each on 16 vCPUs (AMD EPYC, Intel Xeon)."]}